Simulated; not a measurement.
{"formula": "AgSeBr4", "space_group": "C2/c", "property": "relaxed structure and formation energy", "method": {"name": "r²SCAN+rVV10", "program": "dft", "known_error": "On layered crystals in our tests, it missed measured formation enthalpies by 0.08 eV per atom and volumes by 1.9% on average. Its competing phases and elements may have used any of our builds. Put on one zero, their energies agreed within 0.13 meV per atom in nine of ten, but about one magnetic run in fifty ended in another state."}, "notes": ["A learned potential took the relaxation's first steps, and DFT finished it. No distortion of lower symmetry was looked for, except any that an order of spins or orbitals brings, so the crystal may be unstable against one.", "The hull is built from a list of measured and predicted phases of these elements, in the same method. Most of those were relaxed by a learned potential and then loosely by DFT, which in a few left the potential's cell as it was.", "In our tests the cohesive energies of 22 transition metals missed by 0.4 eV per atom on average, and a compound carries its elements' errors in proportion.", "A label such as Br1 counts that element's sites, in the structure's order.", "The formation energy is relative to fcc Ag, trigonal Se and solid Br₂.", "Our list of phases has no other structure of this formula, so none was compared.", "Without a U, r²SCAN+rVV10 can turn an insulating oxide or halide with moments into a metal.", "r²SCAN+rVV10 can give a metal moments that are too large, or that the real one lacks, and can choose the wrong order."], "caution": "Some of these results are doubtful; see the notes after them.", "structure": {"cell": {"a": 7.818, "b": 14.643, "c": 7.032, "beta": 121.44}, "sites": [["Ag", "4e", 0, 0.183, 0.25], ["Se", "4e", 0, 0.6733, 0.25], ["Br", "8f", 0.2121, 0.1892, 0.7137], ["Br", "8f", 0.2238, 0.4434, 0.7445]], "relaxed_in": "r²SCAN+rVV10", "before_relaxation": {"source": "a calculated one from the Alexandria database", "space_group": "C2/c", "cell": {"a": 7.998, "b": 16.086, "c": 7.19, "beta": 121.48}, "sites": [["Ag", "4e", 0, 0.1844, 0.25], ["Se", "4e", 0, 0.6802, 0.25], ["Br", "8f", 0.2091, 0.1972, 0.7133], ["Br", "8f", 0.2144, 0.4278, 0.7288]]}}, "values": {"formation_energy_eV_per_atom": -0.189, "energy_above_hull_meV_per_atom": 54, "cohesive_energy_eV_per_atom": 2.15, "band_gap_eV": 0.0, "states_at_fermi_level_per_eV_per_atom": 0.28, "unenhanced_sommerfeld_coefficient_mJ_per_K2_per_mol_of_atoms": 0.67, "density_g_per_cm3": 4.9, "volume_Å3_per_atom": 28.62, "magnetic_order": "antiferromagnetic", "kind_of_order_is_decided_in_this_method": false, "net_moment_μB_per_formula_unit": 0.0, "dimensions_of_bonding": 2, "is_polar": false, "nearest_neighbours_Å": {"Se–Br": 2.46, "Ag–Br": 2.78}, "neighbours": {"Ag": "6 Br (2 at 2.78 and 4 at 2.83 Å) [AgBr₆ octahedron, angles 82 to 98°]", "Se": "4 Br (2 at 2.46 and 2 at 2.70 Å) [SeBr₄ square, angles 84 to 92°]", "Br1": "1 Se at 2.70 Å and 2 Ag at 2.78 and 2.83 Å", "Br2": "1 Se at 2.46 Å and 1 Ag at 2.83 Å (Se–Br–Ag 95°)"}, "lowest_mixture_of_other_formulas": [{"formula": "SeBr4", "space_group": "C2/c", "share_of_atoms": 0.583, "formation_energy_eV_per_atom": -0.154, "structure_is_by_analogy": true}, {"formula": "Ag5Br6", "space_group": "C2/m", "share_of_atoms": 0.367, "formation_energy_eV_per_atom": -0.418, "structure_is_from": "Alexandria"}, {"formula": "Se", "share_of_atoms": 0.05}], "energy_above_that_mixture_meV_per_atom": 54}, "notes_on_the_results": {"notes": ["The states at the Fermi level are averaged over about 0.1 eV. Its bands overlap so little that this average may be what gives it most of them, so they and the Sommerfeld coefficient are only rough.", "Through its 6 Br, Ag shares edges with 2 Ag and 2 Se, and corners with 2 Se. Through its 4 Br, Se shares edges with 2 Ag, and corners with 2 Ag.", "The strongest bonds, judged by their lengths, form layers, and the shortest contact between those is Br–Br at 3.62 Å.", "The magnetic order is undecided, since the lowest states are too close to rank with confidence.", "It has no gap, as the valence and conduction bands overlap, by at least 0.13 eV."]}, "run_times": {"relaxation_and_ground_state": ["The learned potential PET-MAD, first guess at the structure, which DFT may not use (12 atoms): 16 s on 4 vCPUs (AMD EPYC).", "r²SCAN+rVV10 single point, 4 runs (12 atoms): from 17 s (56 k-points, light settings) to 31 s (36 k-points, spin-polarised) on 4 vCPUs (Intel Xeon), summing to 85 s.", "r²SCAN+rVV10 single point, 11 runs (spin-polarised, light settings): from 7 s (12 atoms, 48 k-points) to 47 s (24 atoms, 32 k-points) on 16 vCPUs, summing to 3.5 min.", "r²SCAN+rVV10 relaxation, 5 runs: from 17 s (12 atoms, 336 k-points, 5 steps) to 4.4 min (24 atoms, 168 k-points, spin-polarised, 7 steps) on 16 vCPUs, summing to 8.9 min.", "r²SCAN+rVV10 single point with band energies, 3 runs (24 atoms, 168 k-points, spin-polarised): from 1.8 min (bands at 37 k-points) to 4.2 min (bands at 224 k-points) on 16 vCPUs (Intel Xeon), summing to 8.5 min.", "Together these used 5.7 vCPU-hours."]}}